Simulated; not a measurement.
{"formula": "AuGaTe4", "space_group": "C2/m", "property": "optical response and colour of a metal", "method": {"name": "r²SCAN+rVV10", "program": "dft", "known_error": "In our tests on 21 metals, its reflectance near 633 nm missed the measured one by 4 percentage points in the median, but by 19 to 28 in copper, TiN and AuAl₂, and in an earlier test by 38 in VN."}, "notes": ["The spectrum is that of independent particles, without local fields or spin–orbit coupling. The free electrons' damping isn't calculated, but taken as 0.1 eV. The transitions between bands are smeared by 0.1 eV, and their lifetimes, which would smooth peaks and dips, are left out.", "A reflectance is a flat surface's at normal incidence, and the colour is that of its mirror reflection in daylight. They and ε are means over polarisations. The film is free-standing and has that mean ε, and the sunlight is AM1.5G. The sphere is far smaller than the wavelength, and a value for a range is a mean over photon energy.", "The lowest plasmon is taken as the first energy at which ε₁ rises through zero with an ε₂ under 2, or under 5 if that zero is sharp. The strongest peak of energy loss can lie far higher. Over 8 eV ε₁ often grazes zero, so the plasmon can be many eV wide, and another zero could have counted. Its energy hasn't been tested against measurement."], "values": {"unscreened_plasma_energy_of_free_electrons_eV": 4.83, "least_unscreened_plasma_energy_over_polarisations_eV": 2.23, "polarisation_of_plasmon_and_onset": "in the direction in which the crystal conducts best", "lowest_plasmon_eV": 16.28, "interband_onset_eV": null, "reflectance_percent": {"450 nm": 65, "550 nm": 68, "633 nm": 67, "650 nm": 67}, "permittivity_at_633_nm": {"ε1": -8.6, "ε2": 26}, "interband_ε2": {"0.5 eV": 73, "0.75 eV": 55, "1 eV": 42, "1.25 eV": 39, "1.5 eV": 30, "2 eV": 26, "3 eV": 9.4, "5 eV": 6.9}, "plasmonic_quality_−ε1/ε2_at_633_nm": 0.33, "colour_CIELAB": {"L*": 86, "a*": -1, "b*": 2, "C*": 3}, "sunlight_absorbed_by_an_opaque_piece_percent": 33, "daylight_through_a_10_nm_film_percent": 18, "width_of_hyperbolic_range_eV": 0.0, "absorption_of_a_small_sphere_in_water_um2_per_um3": {"400 to 700 nm": 14, "700 to 1350 nm": 3.0}, "mean_interband_ε2_from_800_to_2500_nm": 47}, "structure": {"cell": {"a": 12.913, "b": 4.109, "c": 7.147, "beta": 122.32}, "sites": [["Au", "2a", 0, 0, 0], ["Ga", "2d", 0, 0.5, 0.5], ["Te", "4i", 0.1306, 0, 0.443], ["Te", "4i", 0.3457, 0, 0.0312]], "relaxed_in": "r²SCAN+rVV10", "starting_structure": "a calculated one from the Alexandria database"}, "ground_state": {"method": "r²SCAN+rVV10", "program": "dft", "energy_above_hull_meV_per_atom": 86, "magnetic_order": "none"}, "notes_on_the_results": {"notes": ["The free electrons' plasma energy is 4.83 eV (5.9 at 5° from a, 5.5 along b and 2.2 nearly perpendicular to the ab plane). The plasmon is given for light polarised in the direction in which the crystal conducts best. With the transitions between bands, the lowest plasmon lies at 16.28 eV, where that polarisation's ε₁ rises through zero and ε₂, with the free electrons' part, is 0.53.", "Up to 8 eV, the mean ε₂ of the transitions between bands has a local peak of 79 at 0.6 eV. For light polarised in the direction in which the crystal conducts best, the ε₂ of the transitions between bands is already over 1 at 0.3 eV, the lowest energy that is looked at, so no onset is given. A clear window, in which it stays under 1 just above the plasmon, is looked for only where the plasmon lies under 5 eV.", "At 633 nm, by axis, ε is −18 + 24i at 8° from a, −15 + 21i along b and 7.5 + 33i nearly perpendicular to the ab plane. Depending on the polarisation, the reflectance runs from 59 to 72%, a contrast of 13 points.", "The absorption of a small sphere of it in water has no strong, clear peak between 0.5 and 5 eV, but rises to 79 μm² per μm³ by 5 eV. The sphere's plasmon needs ε₁ near −3.5 and a small ε₂.", "From 0.36 eV to 2.12 eV, ε₁ is negative for one polarisation and positive for another, and that is the widest of several such stretches. But to count as hyperbolic it has to be larger in size than ε₂ in both, and no such range is 0.05 eV wide. Within that stretch it comes nearest at 1.52 eV, where ε is −21 + 29i along b and 19 + 26i nearly perpendicular to the ab plane."]}, "run_times": {"this_property": ["r²SCAN+rVV10 single point with independent-particle optics (6 atoms, 384 k-points, 96-point k-mesh for the optics, 94 bands, k·p interpolation between the k-points): 3.4 min on 4 vCPUs (Intel Xeon)."]}}